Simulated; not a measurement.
{"fragment": "CH3CH(CH3)NCHCHNC(CH2)CH3", "formula": "C8H14N2", "face": "NiSi(010)", "about": "Part of a network of reactions for the thermal atomic layer deposition of NiSi on itself. The slab was cut from the crystal at rev-vdW-DF2's lattice (a = 5.156, b = 3.364, c = 5.600 Å), and is 6.7 Å thick, with its lowest 40% of atoms held and Ni and Si outermost. In rev-vdW-DF2 its surface energy is 16% above that of the lowest face that was tried, (111), at chemical potentials midway between those of the film's equilibria with its two neighbouring solids. In rev-vdW-DF2's tests of this slab with Cl, CO and an adatom, a finer k-mesh than the energies' moved an energy of adsorption by up to 0.01 eV (0.9%), a wider cell (where the site was the same) by 0.05 eV (3.9%), and more held layers by 0.03 eV (2.3%), where the percentages are of those energies' mean size. Large adsorbates in the wide cell also shift the top atoms sideways, by up to 0.5 Å, which those tests don't cover. ", "method": "Plane-wave PAW DFT. rev-vdW-DF2 made the structures and vibrations, from starts that learned potentials proposed, and r²SCAN+rVV10, optB88-vdW and RPBE are single points on those structures. optB88-vdW is close kin to rev-vdW-DF2, so their agreement shows little, and RPBE has no dispersion, so it binds large fragments too weakly. A star marks what is adsorbed. Each fragment is alone in its cell on a clean face, where a film that grows is crowded and rough. Energies are electronic, with no zero-point energy unless they say so. The slab is Ni60Si60, with its lowest 48 atoms held, in a cell of 1.73 nm² by 25 Å, with a dipole correction. Its k-mesh is 2×2 shifted for structures and 3×3 shifted for energies, which are extrapolated from a Gaussian smearing of 0.2 eV. Each energy had a search for lower electronic states. rev-vdW-DF2's also tested for a magnet, and the other methods have spin only where it found one. Free molecules and solids were relaxed in rev-vdW-DF2 too, in cells and meshes of their own, and each method has one cutoff for them and the slab. Atoms count as bonded within 1.22 times the sum of their covalent radii plus 0.1 Å, and hollows of different stacking aren't told apart. Wavenumbers are with the slab held still, so by the reduced mass the stretch of a bond to one of its atoms is too low, by up to about half where that atom is much the lighter.", "search": "The learned potential PET-MAD relaxed 112 starts, which were made by docking it at random sites. It then tried 96 changes to the lowest. Another learned potential relaxed 144 more starts. DFT relaxed 4 of the proposed structures.", "known_errors": ["Against 9 binding energies of H, O and small molecules on Ru, Rh and Ir, derived from measurements, the mean absolute error was 0.33 eV (29% of the mean size) in rev-vdW-DF2, 0.49 (43%) in r²SCAN+rVV10, 0.33 (29%) in optB88-vdW and 0.29 (25%) in RPBE. In rev-vdW-DF2, all of them were too strong. RPBE's error is mostly that of NH₃ and two alkanes, which it binds too weakly or not at all. In rev-vdW-DF2, 7 differences between them of over 0.2 eV (0.61 on average) were 25% off, and 100% had the right sign. So rev-vdW-DF2 missed our pass mark (0.2 eV and 25%, with differences under 50% off and 85% right in sign). Trends between faces are barely tested. No measured case had a halogen, a precursor or a large ligand, or was on Mo or a compound.", "A random 75 early fragments were searched again, about three times as hard and from another seed. In rev-vdW-DF2 that found a state over 0.1 eV lower (3% of a mean formation energy) in 6 of them, by at most 0.8 eV. The larger ones among them had had about 50 to 65 starts on PET-MAD, where later ones have 112."], "adsorption_energy_eV": {"reaction": "CH3CH(CH3)NCHCHNC(CH2)CH3(g) → CH3CH(CH3)NCHCHNC(CH2)CH3*", "rev-vdW-DF2": -4.18, "r²SCAN+rVV10": -4.74, "optB88-vdW": -4.16, "RPBE": -2.1, "range": "2.64 eV, 70% of their mean size (0.58 eV without RPBE)", "signs": "agree"}, "formation_energy_eV": {"reaction": "8 CH4(g) + 2 NH3(g) → CH3CH(CH3)NCHCHNC(CH2)CH3* + 12 H2(g)", "rev-vdW-DF2": 5.44, "r²SCAN+rVV10": 6.13, "optB88-vdW": 5.33, "RPBE": 8.74, "range": "3.41 eV, 53% of their mean size (0.80 eV without RPBE)", "signs": "agree"}, "desorption": {"about": "Whole, by detailed balance with an ideal gas, assuming that every collision sticks with no barrier, on 15 sites a nm². It may react sooner. The adsorbate's atoms vibrate harmonically on a rigid slab, with imaginary modes and those under 50 cm⁻¹ raised to that, which understates the entropy of what is loosely bound.", "°C": [200, 300, 400], "rev-vdW-DF2_zero_point_change_on_adsorbing_eV": 0.08, "free_energy_of_adsorption_at_10_Pa_eV": {"rev-vdW-DF2": [-2.46, -2.12, -1.77], "r²SCAN+rVV10": [-3.03, -2.68, -2.33], "optB88-vdW": [-2.44, -2.09, -1.75], "RPBE": [-0.38, -0.03, 0.31]}, "log10_rate_constant_per_s": {"rev-vdW-DF2": [-22.4, -14.8, -9.5], "r²SCAN+rVV10": [-28.4, -19.7, -13.7], "optB88-vdW": [-22.2, -14.6, -9.3], "RPBE": [-0.2, 3.5, 6.1], "range": [28.2, 23.2, 19.8], "range_without_RPBE": [6.2, 5.1, 4.4]}}, "in_rev-vdW-DF2": {"bonded": "C to 1 Si (×2); N to 1 Si; N to 1 Ni", "bonds_to_the_slab_Å": {"C1–Si(s)": [2.01], "N9–Si(s)": [1.88], "C10–Si(s)": [2.03], "N14–Ni(s)": [2.01]}, "own_bonds_Å": {"C1–C4": 1.46, "C4–C5": 1.5, "C4–N9": 1.32, "N9–C10": 1.47, "C10–C12": 1.48, "C12–N14": 1.29, "N14–C15": 1.49, "C15–C17": 1.52, "C15–C21": 1.53}, "bader_charge_e": -1.4, "bader_charges_e": {"C1": -0.53, "C4": 0.55, "C5": 0.01, "N9": -1.38, "C10": -0.19, "C12": 0.62, "N14": -1.11, "C15": 0.31, "C17": 0.01, "C21": 0.02}, "work_function_eV": {"clean": 5.02, "with_it": 3.92}, "d_band_centre_of_the_bonded_atoms_when_clean_eV": -1.77, "largest_move_of_a_slab_atom_Å": 0.38, "wavenumbers_cm-1": "52 80 85 105 139 156 167 182 220 237 257 286 307 322 340 376 403 449 481 502 548 562 623 675 726 817 842 874 899 912 929 943 953 994 1022 1027 1076 1094 1118 1132 1151 1263 1267 1300 1326 1341 1344 1356 1368 1401 1427 1427 1430 1431 1446 1454 1474 1583 2829 2881 2918 2929 2936 2980 2999 3003 3011 3015 3018 3028 3035 3051", "poses_and_their_eV_above_it_on_the_structures_mesh": [["C to 1 Si (×2); N to 1 Si; N to 1 Ni", 0.0], ["C to 1 Si; N to 1 Si (×2)", 0.08], ["C to 1 Si (×2); N to 1 Ni; C to 1 Ni; N to 1 Si", 0.47]], "structure_Å": "C1 0.00 0.00 1.75; H2 0.30 0.75 2.50; H3 0.86 -0.63 1.47; C4 -1.17 -0.78 2.15; C5 -2.10 -0.22 3.19; H6 -2.26 -0.93 4.01; H7 -1.68 0.71 3.61; H8 -3.08 0.02 2.75; N9 -1.45 -1.90 1.50; C10 -2.68 -2.66 1.75; H11 -3.33 -2.10 2.44; C12 -2.43 -4.00 2.32; H13 -3.14 -4.29 3.11; N14 -1.48 -4.80 1.98; C15 -1.26 -6.01 2.82; H16 -1.19 -6.85 2.10; C17 -2.36 -6.36 3.81; H18 -2.11 -7.33 4.27; H19 -2.45 -5.62 4.63; H20 -3.34 -6.47 3.32; C21 0.10 -5.86 3.50; H22 0.36 -6.78 4.04; H23 0.89 -5.65 2.76; H24 0.08 -5.02 4.22; Si(s) -0.47 0.90 0.02; Si(s) -0.54 -2.53 -0.01; Si(s) -3.82 -2.76 0.07; Ni(s) -0.53 -4.81 0.21"}, "run_times": ["a search for a fragment's poses with the learned potential PET-MAD (144 atoms): 1,748 s on 16 vCPUs (AMD EPYC).", "relaxations with a learned potential, and not DFT (144 atoms): 37 s on one shared H100.", "rev-vdW-DF2 relaxation of a slab, 5 runs (120 to 144 atoms): 128 to 798 s each on 16 vCPUs (AMD EPYC, Intel Xeon).", "rev-vdW-DF2 single point on a slab, with a search for lower electronic states, 3 runs (120 to 144 atoms): 95 to 746 s each on 16 vCPUs (Intel Xeon).", "r²SCAN+rVV10 single point on a slab, with a search for lower electronic states, 2 runs (120 to 144 atoms): 472 to 664 s each on 16 vCPUs (Intel Xeon).", "optB88-vdW single point on a slab, with a search for lower electronic states, 2 runs (120 to 144 atoms): 103 to 124 s each on 16 vCPUs (AMD EPYC).", "RPBE single point on a slab, with a search for lower electronic states, 2 runs (120 to 144 atoms): 80 to 119 s each on 16 vCPUs (AMD EPYC, Intel Xeon).", "a run of the DFT code that needed more memory (144 atoms): 1,041 s on 16 vCPUs (Intel Xeon).", "rev-vdW-DF2 single point on a slab, with a search for lower electronic states (144 atoms): 333 s on 32 vCPUs (Intel Xeon).", "rev-vdW-DF2 force constants of an adsorbate by finite differences in the DFT code, 4 runs (144 atoms): 1,467 to 3,766 s each on 16 vCPUs (Intel Xeon)."]}